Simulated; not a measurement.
{"formula": "FeAmTeO6", "space_group": "P-31c", "property": "band gap", "method": {"name": "HSE06, without phonons or spin–orbit coupling", "program": "our DFT code", "known_error": "We have no test on such magnets, and in our tests on four magnetic dioxides of actinides HSE06 missed the measured gap by 0.3 eV on average."}, "notes": ["The least direct gap is taken within one spin.", "With americium this gap may depend on the code: in our one test, of its diiodide, VASP's was 0.4 eV narrower than our DFT code's.", "HSE06 can hold up moments and open a false gap in a compound that is really a metal, as many with one d electron or a mixed valence are.", "Excitations within a partly filled d shell can absorb light far below this gap.", "HSE06 with spin–orbit coupling isn't set up here for magnets.", "Spin–orbit coupling, which is left out, splits a partly filled f shell, and may change this gap markedly.", "The remaining notes are on the crystal's structure and ground state.", "Nearly all the compounds of Am from which the hull is built are copies of like elements' compounds, so a missing competing phase is likelier than usual.", "A partly filled 5f shell has several states in r²SCAN, and a calculation can end in one that is up to 0.1 eV per atom above the lowest, with another gap and another ranking of the magnetic orders. In our tests against measurement, r²SCAN bound trivalent americium too weakly, by about 0.8 eV for each Am atom, and tetravalent by 0.4. So it can make americium divalent where it really isn't.", "The ground state's moments on americium are the spins alone, without the orbital moments that spin–orbit coupling brings. In trivalent americium, the usual kind, the orbital moment cancels the spin, so americium may really have no moment.", "r²SCAN puts the filled 5f levels of americium too high and the empty ones too low, so the real gap may be much wider than r²SCAN's, as it was by 1.5 to 2 eV in our tests of three dioxides.", "The ground state's two gaps alone don't show whether spin–orbit coupling has inverted the bands.", "r²SCAN+U can choose the wrong magnetic order, or give one to a crystal that really has none."], "caution": "Some of these results are doubtful; see the notes after them.", "structure": {"cell": {"a": 5.2, "c": 10.088}, "sites": [["Fe", "2c", "1/3", "2/3", 0.25], ["Am", "2b", 0, 0, 0], ["Te", "2d", "2/3", "1/3", 0.25], ["O", "12i", 0.0142, 0.3739, 0.6426]], "relaxed_in": "r²SCAN+U (U = 2.5 eV on Fe)", "starting_structure": "a guess, made by putting other elements into another crystal's structure, with its cell estimated from like compounds, by learned potentials and a fit to DFT's volumes"}, "values": {"band_gap_eV": 2.73, "gap_type": "indirect", "valence_top_at": "M", "conduction_bottom_at": "Γ", "least_direct_gap_eV": 2.78, "least_direct_gap_at": "Γ", "band_gap_with_spin_orbit_eV": null, "sizes_of_the_largest_moments_within_atomic_spheres_μB": {"Am": 5.46, "Fe": 4.04, "O": 0.11}}, "ground_state": {"method": "r²SCAN+U", "program": "our DFT code", "energy_above_hull_meV_per_atom": 0, "band_gap_eV": 0.56, "band_gap_with_spin_orbit_eV": 0.35, "magnetic_order": "ferrimagnetic"}, "notes_on_the_results": {"notes": ["Both edges belong to the majority spin.", "HSE06's state is the lower of two that were found with the d or f orbitals filled differently, by 159 meV per atom.", "The remaining notes are on the crystal's structure and ground state.", "A distortion to a lower symmetry strains the crystal by up to 0.6% and shifts atoms by up to 0.04 Å, which is averaged out in the structure that is given."]}, "run_times": {"this_property": ["Our DFT code, HSE06 single point with band energies, 2 runs (18 atoms, 30 k-points, bands at 8 k-points, spin-polarised): 90 min to 1.8 h each on 16 vCPUs.", "Our DFT code, PBEsol+U single point, 2 runs (18 atoms, 12 k-points, spin-polarised): 15 to 44 s each on 4 vCPUs (Intel Xeon).", "Our DFT code, PBEsol+U search for the lowest filling of the orbitals (18 atoms, 12 k-points, spin-polarised, light settings): 2.7 min on 4 vCPUs (Intel Xeon).", "Together these used 53 vCPU-hours."]}}